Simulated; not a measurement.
{"formula": "Mn2Sb2O7", "space_group": "Fd-3m", "property": "lattice thermal conductivity", "of": {"temperature_K": 600}, "method": {"name": "the phonons' Boltzmann equation with three-phonon, four-phonon and isotope scattering but none by spins, and wave-like tunnelling between branches, on forces from r²SCAN+U", "program": "The DFT code, phono3py 4.13 and FourPhonon 1.3, with our own scripts for the force constants", "known_error": "In our tests near 300 K, some in PBEsol, crystals that were too anharmonic for this method or had imaginary modes came out at 0.3 to 4 times the measured value."}, "notes": ["The crystal is taken as perfectly ordered, and any mixing of its elements on one kind of site, as in a solid solution, would usually lower the conductivity, and greatly if their masses differ widely.", "An element's sites are numbered in the order in which the structure lists them.", "Wavevectors q are in the reciprocal axes of the conventional cell.", "The values leave out spin–orbit coupling.", "The remaining notes are on the crystal's structure and ground state.", "A real form can lie above another if it is made at high pressure or temperature. DFT can also misrank two forms, as r²SCAN puts rutile above anatase, and hcp Co above bcc.", "In our tests on oxides of divalent Mn or Ni, the gap in r²SCAN with a U was mostly too narrow, by up to 1.8 eV.", "r²SCAN+U can choose the wrong magnetic order, or give one to a crystal that really has none."], "caution": "Some of these results are doubtful; see the notes after them.", "structure": {"origin_choice": 2, "cell": {"a": 10.164}, "sites": [["Mn", "16c", 0, 0, 0], ["Sb", "16d", 0.5, 0.5, 0.5], ["O", "8a", 0.125, 0.125, 0.125], ["O", "48f", 0.4235, 0.125, 0.125]], "relaxed_in": "r²SCAN+U (U = 1.7 eV on Mn)", "starting_structure": "a calculated one from the Materials Project"}, "values": {"conductivity_W_per_m_K": null}, "ground_state": {"method": "r²SCAN+U", "program": "dft", "energy_above_hull_meV_per_atom": 33, "magnetic_order": "antiferromagnetic"}, "notes_on_the_results": {"notes": ["The conductivity isn't settled, since at 600 K the calculated widths of its phonons are on average 14.4% of their frequencies, and we trust this perturbation theory only up to 8%. Without four-phonon scattering, whose calculated rates are unsure once they are so high, the mean width would be 7.4%. The fitted force constants give no imaginary phonon.", "The solution itself came to 1.76 W/(m K), as a mean over directions. That and the figures below may be far off, and count as no values. In our tests, crystals that were too anharmonic mostly came out at 0.4 to 0.9 times their measured conductivities, but CuI at 4 times. The force constants were fitted to the forces in 18 randomly displaced supercells, with Born charges found by perturbation theory with PBEsol+U, on the crystal as relaxed in that, with a U of 3.9 eV on Mn.", "The forces are those of the antiferromagnetic state that was calculated, at 0 K. Its spins then have less symmetry than the crystal, so the fit averages the force constants over their domains, and misses the harmonic forces by 1.4%. Heat that the spins carry is left out, and so is their scattering of phonons. That scattering would lower the lattice's part, above all where the spins are disordered. In our test at 300 K, MnF₂, MnO and MnTe, and NiO and Fe₂O₃ with a U, came out at 0.7 to 1.4 times their measured conductivities, but Cr₂O₃ at 3.4 times.", "The heat capacity is 3.21 MJ/(m³ K). In displacements as large as classical thermal motion's, the cubic forces are 19% of the harmonic ones. The strongest bonds set that figure, which says little of a loosely held atom. Over all the modes, most of which carry little heat, the phonons' widths are on average 14.4% of their frequencies, and would be 7.4% without four-phonon scattering. Four-phonon collisions make 26% of the scattering of those that carry the heat.", "Half of the heat is carried by phonons below 66 cm⁻¹, and nine tenths below 660, in a spectrum that reaches 876 and whose widest gap runs from 520 to 655. Half is carried by free paths of over 7.3 nm, in modes that hold 0.26% of the heat capacity. Half is carried by phonons that are faster than 3.4 km/s, and half by those that live longer than 2.4 ps. These medians follow whichever modes still carry the heat, so more scattering can raise them.", "By frequency, in steps of 100 cm⁻¹ from zero, the shares of the heat are 67, 10, 4, 3, 5, 0, 2 and 6%, with 2% above 800. By branch, counted from the lowest at each wavevector, the first 6 carry 18, 21, 25, 0, 0 and 1%, and the other 60 together 35%.", "These are the 8 modes with the largest shares of the heat on this mesh of 343 wavevectors, each with its number of equivalent wavevectors, its frequency, speed and lifetime, and their joint share: branch 3 at q = (2/7, 0, 0), ×6, 66 cm⁻¹, 6.6 km/s, 5.6 ps, 12.8%; branch 3 at q = (1/7, 1/7, 1/7), ×8, 56 cm⁻¹, 6.5 km/s, 3.8 ps, 11.9%; branch 2 at q = (1/7, 1/7, 1/7), ×8, 32 cm⁻¹, 3.7 km/s, 9.3 ps, 9.4%; branch 1 at q = (1/7, 1/7, 1/7), ×8, 32 cm⁻¹, 3.7 km/s, 9.3 ps, 9.4%; branch 2 at q = (2/7, 2/7, 0), ×12, 51 cm⁻¹, 3.2 km/s, 3.6 ps, 3.2%; branch 2 at q = (3/7, 1/7, 1/7), ×24, 58 cm⁻¹, 3.0 km/s, 2.1 ps, 3.1%; branch 1 at q = (2/7, 0, 0), ×6, 36 cm⁻¹, 3.4 km/s, 3.0 ps, 1.8%; branch 2 at q = (2/7, 0, 0), ×6, 36 cm⁻¹, 3.4 km/s, 3.0 ps, 1.8%. The modes nearest Γ also stand for the longer waves that the mesh misses, so their shares, and those of the lowest frequencies, depend on the mesh. The four-phonon rates are sampled at random, so the lifetime and share of a mode that is scattered mostly that way can be far off.", "It would be 24% higher without four-phonon scattering, the same with one isotope of each element, and the same by relaxation times. Tunnelling between modes gives 49% of it, or 0.87 W/(m K), which is left out of the shares of the heat above. Our own correction for the longest sound waves, which phono3py's mesh samples poorly, gives 10% of the conductivity. In grains of 100 nm, whose walls scatter every phonon, it is 1.63 W/(m K), or 93% as much. That includes 0.87 W/(m K) of tunnelling, which was calculated again with the walls' scattering added to the modes' widths. Of the heat in those grains, tunnelling aside, half is carried below 66 cm⁻¹ and nine tenths below 680, and the lowest three branches carry 58%. Tunnelling isn't calculated again for the mean values without four-phonon scattering and with one isotope of each element, but is held at 0.87 W/(m K).", "By the fitted force constants, the lowest optical mode at Γ is 75 cm⁻¹, with 96% of its kinetic energy on Mn; and the lowest mode of the waves that double the cell, at X, is 40 cm⁻¹, with 59% of its kinetic energy on O (58% on O2) and 37% on Sb. Under 40 cm⁻¹ the fit can be off by tens of cm⁻¹, and can hide a weak instability. A mode can be low because its atoms are heavy, so these shares needn't show which atom is held most loosely.", "At 600 K its phonons are strongly damped. Heat then also shifts their frequencies, which is left out, and can change the value by a third or more.", "A separate calculation of its harmonic spectrum, by frozen waves, found no imaginary mode at its own wavevectors.", "The remaining notes are on the crystal's structure and ground state.", "Another structure of this formula, a measured one (COD 8104321) in space group P3_121, lies 12 meV per atom below the crystal."]}, "run_times": {"this_property": ["Drawing of randomly displaced supercells: 2 s on 4 vCPUs (Intel Xeon).", "r²SCAN+U single point, 22 runs (spin-polarised): from 40 s (132 atoms, 4 k-points) to 7.4 min (220 atoms, 12 k-points) on 16 vCPUs, summing to 56 min.", "PBEsol+U single point (44 atoms, 36 k-points, spin-polarised): 59 s on 4 vCPUs (AMD EPYC).", "PBEsol+U single point, 2 runs (44 atoms, spin-polarised): 19 s (72 k-points) and 28 s (128 k-points) on 16 vCPUs (AMD EPYC).", "PBEsol+U relaxation (44 atoms, 36 k-points, spin-polarised, 5 steps): 33 s on 16 vCPUs (AMD EPYC).", "PBEsol+U single point with band energies, 2 runs (44 atoms, 72 k-points, spin-polarised): 24 s (bands at 8 k-points) and 69 s (bands at 48 k-points) on 16 vCPUs (AMD EPYC).", "PBEsol+U DFPT permittivity and Born charges with their ground state (44 atoms, 72 k-points, 250-point k-mesh for the density and further k-points of its own for the field's response, spin-polarised): 5.7 min on 32 vCPUs (Intel Xeon).", "phono3py and FourPhonon, phonon Boltzmann transport with three-phonon scattering and randomly sampled four-phonon processes, after a fit of force constants to given forces (22 atoms, 343 three-phonon q-points): 1.9 min on 16 vCPUs (AMD EPYC).", "Together these used 19 vCPU-hours."]}}